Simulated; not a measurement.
{"series": "Zn adatoms on metals' fcc (110) faces", "what_changes": "the substrate's metal", "about": "These values are gathered from the members' own records, and the series may have further members that aren't given here. A pair of members is compared in the methods that have both. The methods disagree on it if two put it in opposite orders, each by more than any stated margin, and it's otherwise too close to tell if one is within that margin. Signs are counted likewise. A percentage is null where the mean size is within the margin. Agreement between methods doesn't show that they're right.", "quantities": [{"quantity": "barrier for hopping, in the easiest direction, in eV", "methods_and_checks": ["Plane-wave PAW in the DFT code. Sites and paths were searched on a learned potential that was corrected to each member's first method, and were converged in every semilocal one, while any hybrid's values are single points. A barrier for hopping is the highest saddle on the lowest route that was found from the adatom's lowest site to a copy of it, less that site's energy. On flat faces, mostly of metals, r²SCAN+rVV10's barriers have a median error of 26% against 87 measurements, which misses our mark of 20%."], "members": [{"member": "Al(110)", "r²SCAN+rVV10": 0.403, "PBEsol": 0.372, "RPBE": 0.279}, {"member": "Cu(110)", "r²SCAN+rVV10": 0.255, "PBEsol": 0.26, "RPBE": 0.21}, {"member": "Rh(110)", "note": "Its own record lists a doubt.", "PBEsol": 0.361, "r²SCAN+rVV10": 0.317, "RPBE": 0.286}, {"member": "Ag(110)", "r²SCAN+rVV10": 0.197, "PBEsol": 0.216, "RPBE": 0.15}, {"member": "Ir(110)", "note": "Its own record lists a doubt.", "PBEsol": 0.361, "r²SCAN+rVV10": 0.352, "RPBE": 0.27}], "agreement": {"margin": 0.02, "all methods": {"on_each_member's_sign": {"agree": 5, "disagree": 0}, "on_each_pair's_order": {"agree": 7, "disagree": 0, "too_close_to_tell": 3}}, "PBEsol against r²SCAN+rVV10": {"on_each_member's_sign": {"agree": 5, "disagree": 0}, "on_each_pair's_order": {"agree": 7, "disagree": 0, "too_close_to_tell": 3}, "mean_difference": 0.0092, "mean_absolute_difference_as_percent_of_the_mean_size": 7.1, "mean_absolute_difference_in_changes_between_members_as_percent_of_their_mean_size": 32.2}, "RPBE against r²SCAN+rVV10": {"on_each_member's_sign": {"agree": 5, "disagree": 0}, "on_each_pair's_order": {"agree": 7, "disagree": 0, "too_close_to_tell": 3}, "mean_difference": -0.0658, "mean_absolute_difference_as_percent_of_the_mean_size": 21.6, "mean_absolute_difference_in_changes_between_members_as_percent_of_their_mean_size": 43.8}}}, {"quantity": "barrier for hopping, in any other direction, in eV", "methods_and_checks": ["Plane-wave PAW in the DFT code. Sites and paths were searched on a learned potential that was corrected to each member's first method, and were converged in every semilocal one, while any hybrid's values are single points. A barrier for hopping is the highest saddle on the lowest route that was found from the adatom's lowest site to a copy of it, less that site's energy. On flat faces, mostly of metals, r²SCAN+rVV10's barriers have a median error of 26% against 87 measurements, which misses our mark of 20%."], "members": [{"member": "Al(110)", "r²SCAN+rVV10": 0.759, "PBEsol": 0.733, "RPBE": 0.474}, {"member": "Cu(110)", "r²SCAN+rVV10": 0.784, "PBEsol": 0.787, "RPBE": 0.478}, {"member": "Rh(110)", "note": "Its own record lists a doubt.", "PBEsol": 1.147, "r²SCAN+rVV10": 1.123, "RPBE": 0.858}, {"member": "Ag(110)", "r²SCAN+rVV10": 0.639, "PBEsol": 0.675, "RPBE": 0.338}, {"member": "Ir(110)", "note": "Its own record lists a doubt.", "PBEsol": 1.051, "r²SCAN+rVV10": 1.074, "RPBE": 0.772}], "agreement": {"margin": 0.02, "all methods": {"on_each_member's_sign": {"agree": 5, "disagree": 0}, "on_each_pair's_order": {"agree": 9, "disagree": 0, "too_close_to_tell": 1}}, "PBEsol against r²SCAN+rVV10": {"on_each_member's_sign": {"agree": 5, "disagree": 0}, "on_each_pair's_order": {"agree": 10, "disagree": 0}, "mean_difference": 0.0028, "mean_absolute_difference_as_percent_of_the_mean_size": 2.6, "mean_absolute_difference_in_changes_between_members_as_percent_of_their_mean_size": 13.3}, "RPBE against r²SCAN+rVV10": {"on_each_member's_sign": {"agree": 5, "disagree": 0}, "on_each_pair's_order": {"agree": 9, "disagree": 0, "too_close_to_tell": 1}, "mean_difference": -0.292, "mean_absolute_difference_as_percent_of_the_mean_size": 33.3, "mean_absolute_difference_in_changes_between_members_as_percent_of_their_mean_size": 7.7}}}, {"quantity": "barrier for exchange with a surface atom, in eV", "methods_and_checks": ["Plane-wave PAW in the DFT code. Sites and paths were searched on a learned potential that was corrected to each member's first method, and were converged in every semilocal one, while any hybrid's values are single points. In an exchange the adatom takes a surface atom's place, and that atom becomes the adatom. On flat faces, mostly of metals, r²SCAN+rVV10's barriers have a median error of 26% against 87 measurements, which misses our mark of 20%."], "members": [{"member": "Al(110)", "r²SCAN+rVV10": 0.461, "PBEsol": 0.403, "RPBE": 0.373}, {"member": "Cu(110)", "r²SCAN+rVV10": 0.307, "PBEsol": 0.318, "RPBE": 0.255}, {"member": "Rh(110)", "note": "Its own record lists a doubt.", "PBEsol": 0.975, "r²SCAN+rVV10": 0.719, "RPBE": 0.801}, {"member": "Ag(110)", "r²SCAN+rVV10": 0.214, "PBEsol": 0.247, "RPBE": 0.161}, {"member": "Ir(110)", "note": "Its own record lists a doubt.", "PBEsol": 1.321, "r²SCAN+rVV10": 1.201, "RPBE": 1.118}], "agreement": {"margin": 0.02, "all methods": {"on_each_member's_sign": {"agree": 5, "disagree": 0}, "on_each_pair's_order": {"agree": 10, "disagree": 0}}, "PBEsol against r²SCAN+rVV10": {"on_each_member's_sign": {"agree": 5, "disagree": 0}, "on_each_pair's_order": {"agree": 10, "disagree": 0}, "mean_difference": 0.0724, "mean_absolute_difference_as_percent_of_the_mean_size": 16.5, "mean_absolute_difference_in_changes_between_members_as_percent_of_their_mean_size": 30.9}, "RPBE against r²SCAN+rVV10": {"on_each_member's_sign": {"agree": 5, "disagree": 0}, "on_each_pair's_order": {"agree": 10, "disagree": 0}, "mean_difference": -0.0388, "mean_absolute_difference_as_percent_of_the_mean_size": 12.3, "mean_absolute_difference_in_changes_between_members_as_percent_of_their_mean_size": 15.5}}}, {"quantity": "adsorption energy, in eV", "methods_and_checks": ["Plane-wave PAW in the DFT code. Sites and paths were searched on a learned potential that was corrected to each member's first method, and were converged in every semilocal one, while any hybrid's values are single points. An adsorption energy is from the clean slab and the free atom, and is negative where the atom binds. Against 26 measured adsorption energies of metal atoms, nearly all on metals, r²SCAN+rVV10's median error is 26% (0.53 eV; always guessing the measured median gives 15%), and it binds too strongly in 21. That misses our mark of 10%."], "members": [{"member": "Al(110)", "r²SCAN+rVV10": -1.615, "PBEsol": -1.575, "RPBE": -0.878}, {"member": "Cu(110)", "r²SCAN+rVV10": -1.939, "PBEsol": -1.85, "RPBE": -0.999}, {"member": "Rh(110)", "note": "Its own record lists a doubt.", "PBEsol": -2.668, "r²SCAN+rVV10": -2.669, "RPBE": -1.757}, {"member": "Ag(110)", "r²SCAN+rVV10": -1.592, "PBEsol": -1.565, "RPBE": -0.691}, {"member": "Ir(110)", "note": "Its own record lists a doubt.", "PBEsol": -2.78, "r²SCAN+rVV10": -2.896, "RPBE": -1.845}], "agreement": {"margin": 0.02, "all methods": {"on_each_member's_sign": {"agree": 5, "disagree": 0}, "on_each_pair's_order": {"agree": 9, "disagree": 0, "too_close_to_tell": 1}}, "PBEsol against r²SCAN+rVV10": {"on_each_member's_sign": {"agree": 5, "disagree": 0}, "on_each_pair's_order": {"agree": 9, "disagree": 0, "too_close_to_tell": 1}, "mean_difference": 0.0546, "mean_absolute_difference_as_percent_of_the_mean_size": 2.5, "mean_absolute_difference_in_changes_between_members_as_percent_of_their_mean_size": 8.0}, "RPBE against r²SCAN+rVV10": {"on_each_member's_sign": {"agree": 5, "disagree": 0}, "on_each_pair's_order": {"agree": 10, "disagree": 0}, "mean_difference": 0.908, "mean_absolute_difference_as_percent_of_the_mean_size": 42.4, "mean_absolute_difference_in_changes_between_members_as_percent_of_their_mean_size": 18.2}}}]}